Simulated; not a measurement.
{"formula": "ScNiRu2B", "space_group": "P4/mmm", "property": "relaxed structure and formation energy", "method": {"name": "r²SCAN", "program": "dft", "known_error": "On alloys and other crystals with few anions or none in our tests, it missed measured formation enthalpies by 0.05 eV per atom and volumes by 1.5% on average. Its competing phases and elements may have used any of our builds. Put on one zero, their energies agreed within 0.13 meV per atom in nine of ten, but about one magnetic run in fifty ended in another state."}, "notes": ["A learned potential took the relaxation's first steps, and DFT finished it. No distortion of lower symmetry was looked for, except any that an order of spins or orbitals brings, so the crystal may be unstable against one.", "The hull is built from a list of measured and predicted phases of these elements, in the same method. Most of those were relaxed by a learned potential and then loosely by DFT, which in a few left the potential's cell as it was.", "In our tests the cohesive energies of 22 transition metals missed by 0.4 eV per atom on average, and a compound carries its elements' errors in proportion.", "The states at the Fermi level are averaged over about 0.1 eV.", "Our list of phases has no other structure of this formula, so none was compared."], "caution": "Some of these results are doubtful; see the notes after them.", "structure": {"cell": {"a": 4.116, "c": 3.823}, "sites": [["Sc", "1a", 0, 0, 0], ["Ni", "1c", 0.5, 0.5, 0], ["Ru", "2e", 0, 0.5, 0.5], ["B", "1d", 0.5, 0.5, 0.5]], "relaxed_in": "r²SCAN", "before_relaxation": {"source": "a calculated one from the Alexandria database", "space_group": "P4/mmm", "cell": {"a": 4.146, "c": 3.862}, "sites": [["Sc", "1a", 0, 0, 0], ["Ni", "1c", 0.5, 0.5, 0], ["Ru", "2e", 0, 0.5, 0.5], ["B", "1d", 0.5, 0.5, 0.5]]}}, "values": {"formation_energy_eV_per_atom": -0.433, "energy_above_hull_meV_per_atom": 90, "cohesive_energy_eV_per_atom": 5.93, "band_gap_eV": 0.0, "states_at_fermi_level_per_eV_per_atom": 0.58, "unenhanced_sommerfeld_coefficient_mJ_per_K2_per_mol_of_atoms": 1.36, "density_g_per_cm3": 8.12, "volume_Å3_per_atom": 12.95, "magnetic_order": "ferromagnetic", "kind_of_order_is_decided_in_this_method": false, "net_moment_μB_per_formula_unit": 0.24, "dimensions_of_bonding": 3, "is_polar": false, "nearest_neighbours_Å": {"Ni–B": 1.91, "Ru–B": 2.06, "Sc–Ru": 2.81}, "neighbours": {"Sc": "8 Ru at 2.81 Å and 4 Ni at 2.91 Å [cuboctahedron]", "Ni": "2 B at 1.91 Å (180° apart), 8 Ru at 2.81 Å and 4 Sc at 2.91 Å", "Ru": "2 B at 2.06 Å (180° apart), 4 Sc at 2.81 Å, 4 Ni at 2.81 Å and 4 Ru at 2.91 Å", "B": "2 Ni at 1.91 Å and 4 Ru at 2.06 Å [BNi₂Ru₄ octahedron]"}, "shortest_distances_of_other_pairs_Å": {"Sc–Sc": 3.82, "Ni–Ni": 3.82}, "lowest_mixture_of_other_formulas": [{"formula": "Sc2Ru5B4", "space_group": "Pbam", "share_of_atoms": 0.55, "formation_energy_eV_per_atom": -0.683, "structure_is_from": "the Materials Project"}, {"formula": "ScNi3", "space_group": "R-3m", "share_of_atoms": 0.2, "formation_energy_eV_per_atom": -0.401, "structure_is_by_analogy": true}, {"formula": "ScNiRu", "space_group": "Imma", "share_of_atoms": 0.15, "formation_energy_eV_per_atom": -0.446, "structure_is_from": "Alexandria"}, {"formula": "Ru", "share_of_atoms": 0.1}], "energy_above_that_mixture_meV_per_atom": 90}, "notes_on_the_results": {"notes": ["The formation energy is relative to hcp Sc (ferromagnetic in r²SCAN, unlike the real metal; the moments lower that metal by about 40 meV per Sc atom), ferromagnetic fcc Ni, hcp Ru and α-rhombohedral B.", "The magnetic order is undecided, since the lowest states are too close to rank with confidence. DFT often gives a metal weak moments that the real one lacks, so this one's may not be real."]}, "run_times": {"relaxation_and_ground_state": ["The learned potential PET-OMat, first guess at the structure, which DFT may not use (5 atoms): 6 s on 4 vCPUs (Intel Xeon).", "r²SCAN single point, 15 runs: from 3 s (5 atoms, 490 k-points, light settings) to 19 s (10 atoms, 294 k-points, spin-polarised, light settings) on 4 vCPUs (AMD EPYC), summing to 2.5 min.", "r²SCAN relaxation, 2 runs (5 atoms, 588 k-points, spin-polarised, 5 steps): 17 s each on 4 vCPUs (AMD EPYC).", "r²SCAN single point with band energies (5 atoms, 1,296 k-points, bands at 291 k-points, spin-polarised): 12 s on 16 vCPUs (AMD EPYC).", "Together these used 16 vCPU-minutes."]}}